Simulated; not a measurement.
{"material": "amorphous ZrO₂", "defect": "interstitial K", "method": "These results are calculated by density functional theory, in the hybrid HSE06 unless a key names another functional. The film is modelled by 6 periodic cells, with no surface, which were chosen from 12 for a low energy and a wide gap. First the learned potential PET-MAD-S 1.6 quenched them from the melt at about 70 K/ps, with springs to keep hot anions from pairing. r²SCAN then aged each by keeping whichever of over 100 local disturbances lowered it, and r²SCAN+rVV10 relaxed it to zero stress. Plain r²SCAN then relaxed its atoms once more. Each site is a random hollow of a cell. The film only relaxes about the defect, and isn't melted or annealed with it, so an impurity that was there during growth may be bonded otherwise. The search can move the defect by a bond or more, and to another place at each charge. Our plane-wave PAW DFT code relaxed each charge at fixed volume and spin, first in r²SCAN (500 eV) from distorted starts and from the neighbouring charges' structures, and then in HSE06 (450 eV) from the best of those, at Γ. Spin–orbit coupling and zero-point motion are left out. Charged cells have Kumagai and Oba's correction, and vertical levels that of Gake et al., both in our own code, with the film's dielectric constants from perturbation theory in r²SCAN, at Γ in one to three of its cells.", "known_error": "In our tests, mostly on vacancies, H and main-group guests in oxides and nitrides, a site's thermodynamic level in HSE06 moved by 0.05 eV in VASP at the same structures (root mean square), by 0.2 in a cell four times as large, and by 0.2 with 60% more starts, which moved a mean of six sites by 0.1. Most hardly moved, and a few by 1 eV or more. Those starts moved HSE06's vertical levels by 0.4 eV, and formation energies in both HSE06 and r²SCAN by 0.2, apart from two sites in Si₃N₄. Where we compared them, HSE06's gaps of such cells lay from about 1.5 eV under measured ones (SiO₂ and AlN) to about 1 over (Nb₂O₅), so whether a level near an edge is in a real film's gap isn't settled.", "check_against_measurements": "In HSE06, eleven vertical levels in amorphous oxides were 0.9 eV from measured absorption, photoemission and detrapping energies (root mean square), which misses our bar of 0.6, though an absorption also has the attraction that these leave out. The error in a change was 1.2 eV, against 2.1 for predicting none. HSE06's thermodynamic levels in two silicate glasses failed against redox potentials in melts: under 80% of pairs were in order, and changes were worse than predicting none. A melt compensates each charge and these cells don't, and the errors follow the defect's charge, by about 1 eV for each unit.", "definitions": "A level is the Fermi level at which two relaxed charges are equal in energy, whatever barrier lies between them. A vertical level keeps the atoms of its first charge, and has no attraction between electron and hole. Each method's edges are its own highest filled and lowest empty levels of the same cell with nothing added. They can be tail states, and they and the film's own traps can lie on the miscoordinated atoms that a fast quench leaves. U is the level at which a charge gains an electron less that at which it loses one. It is given only at sites where every carrier is on or beside the defect, and the spin on the K changes in both steps with no bond between anions made or broken, so its mean needn't be the difference of the mean levels. A carrier counts as spread if under about half of it lies in a sphere of 15 atoms' volume. So small a cell can't hold a shallow, hydrogen-like state. A state with no unpaired electron is spin-restricted. Each method has its own state of each charge, which is the lowest that it found, except that one with a spread carrier has to be 0.7 eV lower to count, and one with a carrier trapped elsewhere 0.5 eV. Charges that weren't tried can be lower, as the film itself can trap further carriers. A bond is any contact within 0.45 Å of the covalent radii's sum that no third atom bridges at over 80°. Formation energies have the Fermi level at the method's own valence edge, and exchange atoms with bcc K. They leave out what the glass itself gained, where undoing the defect shows a gain. If the K held all the change, its formal valence would be the charge. An atom's spin or share is that in its Voronoi cell.", "charges_tried": ["+1", "0"], "site": "1 of 6", "place_angstrom": [1.03, 7.79, 0.33], "the_host_cells_atoms_by_number_of_bonds_in_r2scan": {"O": {"2": 1, "3": 48, "4": 23}, "Zr": {"5": 1, "6": 12, "7": 23}}, "structure_before_relaxing_made_from_the_r2scan_host": {"lattice_angstrom": [[10.781, -0.243, 0.271], [-0.239, 11.402, 0.036], [0.272, 0.034, 10.858]], "positions_angstrom": {"O1": [11.08, 0.84, 10.55], "O2": [0.97, 1.37, 7.25], "O3": [10.12, 6.13, 8.56], "O4": [5.57, 4.63, 1.1], "O5": [1.54, 9.35, 1.35], "O6": [9.0, 8.12, 9.72], "O7": [5.75, 11.24, 7.45], "O8": [2.54, 5.81, 5.42], "O9": [9.94, 6.13, 0.72], "O10": [10.01, 3.56, 1.99], "O11": [0.52, 10.02, 9.43], "O12": [8.1, 4.27, 5.64], "O13": [11.04, 8.69, 3.85], "O14": [5.45, 4.95, 3.89], "O15": [10.36, 9.97, 7.36], "O16": [4.99, 7.62, 0.93], "O17": [-0.52, 7.84, 6.15], "O18": [5.62, 1.86, 1.36], "O19": [8.41, 4.07, 10.84], "O20": [6.07, 11.73, 3.92], "O21": [2.15, 5.17, 8.2], "O22": [10.06, 2.67, 4.63], "O23": [7.68, 6.67, 6.72], "O24": [0.89, 3.88, 10.21], "O25": [4.41, 1.62, 6.08], "O26": [2.54, 5.73, 0.32], "O27": [3.29, 10.88, 4.7], "O28": [9.12, -0.2, 4.6], "O29": [1.23, 0.35, 2.14], "O30": [2.76, -0.11, 10.47], "O31": [3.28, 3.02, 0.6], "O32": [5.83, 7.79, 3.59], "O33": [5.27, 1.02, 9.83], "O34": [-0.43, 5.56, 4.37], "O35": [0.93, 6.89, 2.11], "O36": [8.14, 5.87, 2.97], "O37": [4.39, 6.22, 8.71], "O38": [1.71, 8.08, 8.19], "O39": [9.53, 9.22, 1.45], "O40": [6.79, 6.54, 9.44], "O41": [3.18, 8.34, 5.77], "O42": [7.19, 1.91, 5.92], "O43": [7.02, 2.24, 8.62], "O44": [8.09, 4.61, 8.17], "O45": [1.83, 4.36, 2.76], "O46": [7.95, 9.43, 6.35], "O47": [5.34, 3.95, 9.29], "O48": [3.11, 2.7, 8.68], "O49": [8.62, 0.52, 7.54], "O50": [9.14, 12.41, 2.06], "O51": [3.34, 8.42, 10.37], "O52": [5.46, 3.86, 6.73], "O53": [7.6, 7.27, 0.99], "O54": [1.35, 13.51, 4.16], "O55": [4.26, 8.84, 8.1], "O56": [7.71, 1.47, 0.09], "O57": [8.6, 8.17, 4.15], "O58": [2.2, 3.26, 6.22], "O59": [4.01, -0.4, 2.04], "O60": [6.9, -1.09, 1.78], "O61": [2.76, 11.06, 7.49], "O62": [4.19, 2.66, 3.62], "O63": [8.66, 10.75, 9.94], "O64": [9.89, 2.33, 8.91], "O65": [3.8, 6.16, 2.57], "O66": [6.35, 9.64, 9.93], "O67": [5.17, 6.74, 6.21], "O68": [7.3, 2.79, 3.3], "O69": [0.91, -0.24, 4.74], "O70": [3.38, 8.62, 3.16], "O71": [10.54, 3.9, 6.92], "O72": [5.75, 9.67, 5.21], "Zr73": [6.19, 6.28, 2.16], "Zr74": [4.95, 2.17, 7.93], "Zr75": [7.76, 9.18, 0.33], "Zr76": [7.16, 0.15, 9.12], "Zr77": [3.02, 6.83, 7.28], "Zr78": [8.75, 6.02, 10.06], "Zr79": [9.77, 7.43, 2.54], "Zr80": [0.27, 10.77, 0.55], "Zr81": [10.62, 0.96, 3.77], "Zr82": [2.57, 9.82, 9.11], "Zr83": [2.13, -1.22, 3.24], "Zr84": [5.73, 3.05, 4.8], "Zr85": [5.13, 9.99, 3.16], "Zr86": [10.4, 0.12, 8.64], "Zr87": [6.22, 5.5, 7.68], "Zr88": [3.86, 4.08, 2.33], "Zr89": [1.07, 3.33, 8.03], "Zr90": [9.64, 2.4, 0.26], "Zr91": [5.27, 7.92, 9.79], "Zr92": [7.38, -0.11, 5.74], "Zr93": [3.96, 6.89, 4.46], "Zr94": [7.01, 7.96, 5.35], "Zr95": [8.51, 2.8, 7.26], "Zr96": [2.76, 7.63, 1.37], "Zr97": [10.51, 8.19, 8.39], "Zr98": [3.4, 4.5, 9.7], "Zr99": [1.14, 4.1, 4.72], "Zr100": [0.68, 5.1, 1.08], "Zr101": [4.07, 1.07, 11.47], "Zr102": [4.12, 10.05, 6.43], "Zr103": [8.82, 4.11, 3.72], "Zr104": [6.63, 3.13, 10.69], "Zr105": [2.4, 1.22, 5.74], "Zr106": [7.3, 1.0, 2.21], "Zr107": [9.49, 5.68, 6.56], "Zr108": [9.9, 9.42, 5.4], "K109": [1.03, 7.79, 0.33]}}, "gap_in_hse06_ev": 5.28, "gap_in_r2scan_ev": 4.11, "levels": [{"charges": "+1/0", "above_valence_edge_in_hse06_ev": 4.57, "below_conduction_edge_in_hse06_ev": 0.71, "above_valence_edge_in_r2scan_ev": 3.72, "notes_on_hse06": ["Here a carrier lies mainly on the film's atoms beyond the defect's first neighbours at charge 0, in a trap that the film has anyway or that the defect made."]}], "states_in_hse06": [{"charge": "+1", "unpaired_electrons": 0, "lowest_of_the_charges_tried_at_fermi_levels": "below 4.57 eV", "formation_energy_in_r2scan_ev": -2.18, "correction_included_in_hse06_ev": 0.28, "bonds_of_the_added_K": "O at 2.41, O at 2.42, O at 2.52, O at 2.54, O at 2.57, O at 2.62, O at 2.90, O at 3.09, O at 3.14 Å", "unpaired_electrons_tried_in_either_method": [0], "starts": {"HSE06": 1, "r²SCAN": 7}, "largest_force_ev_per_angstrom": 0.027, "relaxed_positions_of_atoms_that_moved_over_0.15_angstrom": {"O9": [9.81, 6.03, 0.82], "O38": [1.67, 8.19, 7.96], "Zr97": [10.41, 8.29, 8.27], "Zr100": [0.69, 4.99, 1.24], "K109": [0.85, 6.93, -0.9]}}, {"charge": "0", "unpaired_electrons": 1, "carriers": "some trapped elsewhere in the film", "lowest_of_the_charges_tried_at_fermi_levels": "above 4.57 eV", "formation_energy_in_r2scan_ev": 1.54, "bonds_of_the_added_K": "O at 2.40, O at 2.41, O at 2.51, O at 2.56, O at 2.57, O at 2.64, O at 2.88, O at 3.11, O at 3.12 Å", "atoms_with_most_spin": [{"atom": "Zr79", "spin": 0.31, "from_the_added_atom_angstrom": 3.8, "bonds": "O at 2.07, O at 2.14, O at 2.25, O at 2.27, O at 2.28, O at 2.31, O at 2.76 Å"}, {"atom": "Zr100", "spin": 0.21, "from_the_added_atom_angstrom": 2.9, "bonds": "O at 2.03, O at 2.06, O at 2.09, O at 2.19, O at 2.20, O at 2.20 Å"}, {"atom": "Zr103", "spin": 0.12, "from_the_added_atom_angstrom": 5.7, "bonds": "O at 2.04, O at 2.07, O at 2.08, O at 2.11, O at 2.15, O at 2.18 Å"}], "other_minima": [{"uncorrected_energy_over_this_in_hse06_ev": 0.14, "unpaired_electrons": 1}], "unpaired_electrons_tried_in_either_method": [1], "starts": {"HSE06": 3, "r²SCAN": 14}, "largest_force_ev_per_angstrom": 0.041, "relaxed_positions_of_atoms_that_moved_over_0.15_angstrom": {"O9": [9.8, 6.02, 0.78], "O10": [9.98, 3.4, 2.01], "O36": [8.01, 5.89, 3.05], "O38": [1.67, 8.18, 7.96], "O53": [7.47, 7.22, 0.88], "Zr79": [9.82, 7.22, 2.68], "Zr97": [10.41, 8.28, 8.28], "Zr100": [0.64, 4.99, 1.27], "K109": [0.85, 6.94, -0.88]}}]}